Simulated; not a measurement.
{"case": "Al in place of Si at the interface of SiO₂ on Si(001), model with a dimer", "method": "The results below are calculated by density functional theory, and not measured. Each follows the name of its functional. The learned potential PET-MAD relaxed 277 starting structures. From its lowest and displacements of the best, r²SCAN in our DFT code (PAW, 500 eV, Gaussian smearing of 0.1 eV) relaxed 27 to 0.02 eV/Å on a shifted 3×3 k-mesh, and gave the listed sites' values on 6×6. The slab has a dipole correction. Its two ends are held, at the distance that PET-MAD's relaxation or else the clean cell gave, unless r²SCAN's stress across it was over 0.3 GPa and so reset that. HSE06, also in our DFT code, ran on the whole cell at r²SCAN's structures. Its value is its difference from r²SCAN on 3×3, added to r²SCAN's. Taking that on 2×2 instead moves the energies and shifts that are given by up to 0.03 eV. For the lower density, only each region's lowest site, and any undistorted rival of a distorted one, were relaxed again by r²SCAN in a wider cell, with spin where they had it and values on 2×2. The meshes leave a change of under about 0.03 eV between the densities unresolved. A site has spin only where a moment is given. Nothing has spin–orbit coupling.", "check_against_measurements": "This method failed its check against measurements: at Si/SiO₂, r²SCAN missed six segregation energies from silicon's interior by 0.46 eV (root mean square), binding all five donors and acceptors 0.4 to 0.5 eV too weakly, and HSE06 did no better. Four energies that involve the oxide's interior put the dopant 2.5 to 4.6 eV too high there, and five potential steps missed measured changes in the band offset, mostly at unknown densities of dopant, by 1.06 eV, against 0.64 eV for guessing no change. No measurement tested the offsets themselves, which site is lowest, or any interface but SiO₂ on Si and on SiC.", "numerical_checks": "In 13 cases at insulators, r²SCAN single points in VASP came within 0.06 eV of our DFT code's for one segregation energy each and any shift, and a finer k-mesh moved those by up to 0.03 eV. A longer search found one lower site for that energy, of N by 0.18 eV, and a form of Se in Si that only a dense sheet can take.", "limits": "This is one ordered interface at 0 K, with one dopant atom in each cell. It has no steps, dislocations, vacancies, clusters or second phases, which can dominate a real sample, and nothing tests whether so much of the dopant would dissolve.", "interface": "Calculated figures here are r²SCAN's, unless another method is named. The slab has 29 Å of Si(001), at r²SCAN's lattice constant (a = 5.444 Å), under 14 Å of SiO₂. The oxide is one small network of SiO₄ tetrahedra, of about 2.2 g/cm³ on average, which stands in for the glass but repeats with the cell. The middle of its widest cage is about 2.9 Å from the nearest atom. No bond dangles, and hydrogen closes both outer faces. The cell has four Si atoms that bond both to O and to the semiconductor, with which they are counted. They lie in one plane, and of them two have one O neighbour and two have two O neighbours. One O atom bridges two of them. Two of them form a dimer. It is from 288 networks that were annealed by switching bonds under a model of springs. Of the denser ones with this bonding, the learned potential PET-MAD picked and annealed four of low energy, and r²SCAN's energies chose among those. A real interface has many local structures, and this is only one. It was relaxed in r²SCAN with its top free, and its outer atoms at both ends are held from then on. Two dozen coolings of 3 ps with PET-MAD, which began at 700 to 1900 K, all returned to it.", "definitions": "The segregation energy is that of the cell with Al on the lowest site found at the interface, less that with it on the lowest found in one side's interior, both in place of Si. It is negative where the dopant prefers the interface, which reaches from about 3.9 Å under the boundary to 4.0 Å over it. The boundary is the height at which Si, below, meets SiO₂. The energies in sites count from that lowest site at the interface. Every cell is neutral and has one dopant, so in an interior too the dopants form a sheet. Its carriers can pass to the other side, 1 to 2 nm away, so that reference isn't a bulk crystal's at a set Fermi level. The shift, or potential step, is the rise that the dopant gives to the bands of SiO₂ against those of Si, from the electrostatic potential at each side's deep atoms. Al was also tried in place of O or as an interstitial, with DFT only where the potential put that near the lowest. Sites that replace different atoms are compared at the chemical potentials that the crystals Si and SiO₂ set, which is the oxygen-poor limit, with silica or germania in the quartz form.", "warnings": ["Some of these results are doubtful; see the notes after them."], "dopant_density_in_1e14_per_cm2": 1.69, "segregation_energy_eV": {"from the interior of Si": {"r2SCAN": -1.04, "HSE06": -1.0}, "from the interior of SiO₂": {"r2SCAN": null, "HSE06": null}}, "potential_step_eV": {"r2SCAN": 0.77, "HSE06": 0.71}, "lowest_site_at_the_interface": {"relaxed_in": "r2SCAN", "place": "the first atomic layer of Si", "sort": "in place of Si", "height_over_the_boundary_A": -0.3, "neighbours": "2 O at 1.69 to 1.71 Å and 2 Si at 2.55 to 2.59 Å", "replaces_atom": 4}, "partition_energy_eV": {"inside SiO₂ less inside Si": {"r2SCAN": null, "HSE06": null}}, "at_a_lower_density_in_r2SCAN": {"dopant_density_in_1e14_per_cm2": 0.42, "segregation_energy_eV": {"from the interior of Si": -0.97, "from the interior of SiO₂": null}, "potential_step_eV": 0.31, "neighbours_at_the_interface": "2 O at 1.70 to 1.71 Å and 2 Si at 2.50 to 2.53 Å"}, "sites": [{"relaxed_in": "r2SCAN", "place": "the interior of Si", "sort": "in place of Si", "height_over_the_boundary_A": -12.8, "neighbours": "4 Si at 2.42 Å", "replaces_atom": 40, "counts_as_the_interface": false, "energy_eV": {"r2SCAN": 1.04, "HSE06": 1.0}}, {"relaxed_in": "r2SCAN", "place": "the sixth atomic layer of Si", "sort": "in place of Si", "height_over_the_boundary_A": -7.3, "neighbours": "4 Si at 2.42 to 2.43 Å", "replaces_atom": 23, "counts_as_the_interface": false, "energy_eV": {"r2SCAN": 1.02}}, {"relaxed_in": "r2SCAN", "place": "the third atomic layer of Si", "sort": "in place of Si", "height_over_the_boundary_A": -3.1, "neighbours": "4 Si at 2.40 to 2.49 Å", "replaces_atom": 12, "counts_as_the_interface": true, "energy_eV": {"r2SCAN": 0.94}, "potential_step_eV": {"r2SCAN": 0.45}}, {"relaxed_in": "r2SCAN", "place": "the first atomic layer of Si", "sort": "in place of Si", "height_over_the_boundary_A": -0.6, "neighbours": "1 O at 1.72 Å and 3 Si at 2.49 to 2.55 Å", "replaces_atom": 1, "counts_as_the_interface": true, "energy_eV": {"r2SCAN": 0.5}, "potential_step_eV": {"r2SCAN": 0.66}}, {"relaxed_in": "r2SCAN", "place": "the first atomic layer of Si", "sort": "in place of Si", "height_over_the_boundary_A": -0.6, "neighbours": "1 O at 1.71 Å and 3 Si at 2.50 to 2.54 Å", "replaces_atom": 2, "counts_as_the_interface": true, "energy_eV": {"r2SCAN": 0.44}, "potential_step_eV": {"r2SCAN": 0.66}}, {"relaxed_in": "r2SCAN", "place": "the first atomic layer of Si", "sort": "in place of Si", "height_over_the_boundary_A": -0.5, "neighbours": "2 O at 1.70 to 1.71 Å and 2 Si at 2.49 to 2.56 Å", "replaces_atom": 3, "counts_as_the_interface": true, "energy_eV": {"r2SCAN": 0.29}, "potential_step_eV": {"r2SCAN": 0.75}}, {"relaxed_in": "r2SCAN", "place": "the first atomic layer of Si", "sort": "in place of Si", "height_over_the_boundary_A": -0.3, "neighbours": "2 O at 1.69 to 1.71 Å and 2 Si at 2.55 to 2.59 Å", "replaces_atom": 4, "counts_as_the_interface": true, "energy_eV": {"r2SCAN": 0.0, "HSE06": 0.0}, "potential_step_eV": {"r2SCAN": 0.77, "HSE06": 0.71}}, {"relaxed_in": "r2SCAN", "place": "the interior of SiO₂", "sort": "in place of Si", "height_over_the_boundary_A": 6.5, "neighbours": "4 O at 1.72 to 1.74 Å", "replaces_atom": 101, "moment_muB": {"r2SCAN": 0.5}, "counts_as_the_interface": false, "energy_eV": {"r2SCAN": 1.9}, "raises_the_upper_ends_levels_against_the_lowers_by_eV": {"r2SCAN": 2.72}}], "change_in_an_electrons_potential_energy": {"about": "In r²SCAN, with the dopant on that lowest site: the median over the other atoms in slices of 4 Å, against the deep atoms of Si.", "height_over_the_boundary_A": [-29, -26, -22, -18, -14, -10, -6, -2, 2, 6, 10, 13], "eV": [-0.01, -0.01, 0.0, 0.01, 0.02, 0.06, 0.14, 0.28, 0.68, 0.76, 0.77, 0.77]}, "why_null": ["For r²SCAN's segregation energy from SiO₂, HSE06's segregation energy from SiO₂, r²SCAN's partition energy, HSE06's partition energy and the lower density's energy from SiO₂: inside SiO₂ the dopant trades charge with Si, so that its energy there is largely that of charging the slab, and depends on its depth."], "structures": {"about": "Cartesian positions in Å, both relaxed in r²SCAN. The doped one has the lowest site at the interface, and began from PET-MAD's relaxed structure. Atoms count from 1.", "cell": [[7.6995, 0.0, 0.0], [0.0, 7.6995, 0.0], [0.0, 0.0, 58.105]], "boundary_z": 36.54, "held_atoms": [81, 82, 83, 84, 85, 86, 87, 88, 89, 90, 91, 92, 93, 94, 95, 96, 98, 99, 109, 112, 116, 117, 118, 119, 120, 128, 148, 150, 154, 157], "clean": ["Si 3.830 1.263 35.809", "Si 3.922 6.500 35.862", "Si 7.615 1.590 35.903", "Si 0.097 6.150 36.073", "Si 5.727 1.867 34.569", "Si 5.851 5.806 34.713", "Si 1.895 1.874 34.628", "Si 1.983 5.842 34.683", "Si 5.769 3.874 33.346", "Si 5.833 7.651 33.209", "Si 1.900 7.689 33.209", "Si 1.948 3.868 33.367", "Si 3.854 3.864 31.965", "Si 3.865 7.675 31.903", "Si 0.016 7.686 31.830", "Si 0.014 3.861 31.989", "Si 3.871 1.935 30.589", "Si 3.849 5.754 30.554", "Si 0.018 1.961 30.566", "Si 0.008 5.734 30.543", "Si 5.786 1.942 29.212", "Si 5.777 5.752 29.196", "Si 1.948 1.938 29.214", "Si 1.933 5.751 29.187", "Si 5.779 3.843 27.824", "Si 5.786 0.001 27.861", "Si 1.934 0.001 27.857", "Si 1.942 3.838 27.823", "Si 3.860 3.843 26.462", "Si 3.860 0.000 26.494", "Si 0.009 0.000 26.492", "Si 0.010 3.842 26.474", "Si 3.859 1.914 25.115", "Si 3.860 5.779 25.120", "Si 0.007 1.916 25.118", "Si 0.010 5.775 25.125", "Si 5.783 1.917 23.755", "Si 5.785 5.775 23.761", "Si 1.932 1.917 23.757", "Si 1.933 5.776 23.761", "Si 5.782 3.848 22.401", "Si 5.784 7.695 22.393", "Si 1.931 7.696 22.394", "Si 1.932 3.848 22.402", "Si 3.857 3.848 21.040", "Si 3.857 7.696 21.035", "Si 0.007 7.696 21.033", "Si 0.007 3.848 21.040", "Si 3.856 1.923 19.677", "Si 3.856 5.771 19.675", "Si 0.006 1.924 19.676", "Si 0.006 5.770 19.675", "Si 5.780 1.924 18.315", "Si 5.780 5.772 18.315", "Si 1.931 1.924 18.315", "Si 1.931 5.772 18.314", "Si 5.779 3.848 16.953", "Si 5.779 7.698 16.955", "Si 1.930 7.698 16.955", "Si 1.930 3.848 16.953", "Si 3.854 3.848 15.593", "Si 3.854 7.698 15.594", "Si 0.004 7.698 15.594", "Si 0.004 3.848 15.593", "Si 3.853 1.923 14.232", "Si 3.853 5.774 14.233", "Si 0.003 1.923 14.233", "Si 0.003 5.774 14.233", "Si 5.778 1.924 12.872", "Si 5.778 5.774 12.872", "Si 1.928 1.924 12.872", "Si 1.928 5.774 12.872", "Si 5.777 3.849 11.512", "Si 5.777 7.699 11.512", "Si 1.927 7.699 11.512", "Si 1.927 3.849 11.512", "Si 3.851 3.850 10.153", "Si 3.851 7.699 10.153", "Si 0.002 7.699 10.153", "Si 0.002 3.850 10.153", "Si 3.850 1.925 8.796", "Si 3.850 5.775 8.796", "Si 0.000 1.925 8.796", "Si 0.000 5.775 8.796", "Si 5.775 1.925 7.435", "Si 5.775 5.775 7.435", "Si 1.925 1.925 7.435", "Si 1.925 5.775 7.435", "H 5.775 0.771 6.500", "H 5.775 3.079 6.500", "H 5.775 6.929 6.500", "H 5.775 4.621 6.500", "H 1.925 3.079 6.500", "H 1.925 0.771 6.500", "H 1.925 4.621 6.500", "H 1.925 6.929 6.500", "Si 1.109 3.950 45.165", "Si 5.437 2.076 50.558", "Si 6.949 4.697 50.034", "Si 6.083 6.039 40.873", "Si 1.454 1.525 43.105", "Si 0.910 3.079 47.998", "Si 0.794 5.236 39.064", "Si 4.507 4.910 42.997", "Si 0.337 2.248 38.774", "Si 6.511 1.343 41.305", "Si 6.026 1.675 47.496", "Si 2.618 6.668 44.415", "Si 4.145 6.074 49.707", "Si 3.233 1.539 38.738", "Si 3.758 6.263 38.941", "Si 2.687 3.305 50.398", "Si 4.495 6.831 46.813", "Si 5.667 4.126 45.659", "Si 3.756 2.657 41.415", "H 1.689 3.427 51.462", "H 5.934 0.977 51.385", "H 3.866 7.063 50.750", "H 0.195 5.395 50.906", "O 5.722 5.689 49.702", "O 1.626 0.108 43.859", "O 2.267 5.815 39.336", "O 0.057 1.557 42.300", "O 5.256 5.469 46.432", "O 1.645 3.619 46.664", "O 5.381 2.872 46.626", "O 0.824 3.659 39.358", "O 6.391 3.371 50.792", "O 7.639 1.843 47.582", "O 3.809 6.324 43.363", "O 2.680 1.639 42.053", "O 7.213 4.153 45.229", "O 4.766 4.022 44.323", "O 5.286 2.279 41.771", "O 5.909 5.144 42.211", "O 3.597 2.680 39.808", "O 7.659 0.040 36.420", "O 3.922 0.153 39.166", "O 1.478 2.738 44.167", "O 6.929 1.640 39.766", "O 3.807 1.986 37.297", "O 3.997 5.891 37.389", "O 3.793 6.695 48.260", "O 3.478 4.116 42.036", "O 7.508 5.894 40.150", "O 7.686 4.257 48.649", "O 0.274 5.459 37.543", "O 3.237 4.766 49.974", "O 4.905 5.593 39.848", "O 2.010 2.610 49.087", "O 5.631 0.280 46.811", "O 3.315 7.191 45.774", "O 7.456 2.463 37.278", "O 3.904 2.405 50.969", "O 5.945 7.550 41.372", "O 1.779 5.318 44.667", "O 5.423 1.689 48.990", "O 1.633 1.280 38.684"], "doped": ["Si 3.834 1.268 35.805", "Si 3.923 6.499 35.882", "Si 7.610 1.652 35.947", "Al 0.106 6.153 36.269", "Si 5.731 1.900 34.571", "Si 5.827 5.802 34.630", "Si 1.887 1.868 34.628", "Si 2.009 5.816 34.608", "Si 5.744 3.869 33.294", "Si 5.824 7.680 33.200", "Si 1.907 7.691 33.196", "Si 1.959 3.840 33.327", "Si 3.844 3.857 31.894", "Si 3.867 7.699 31.862", "Si 0.015 7.682 31.811", "Si 0.010 3.850 31.952", "Si 3.863 1.936 30.523", "Si 3.845 5.768 30.520", "Si 0.014 1.950 30.531", "Si 0.005 5.733 30.517", "Si 5.789 1.937 29.163", "Si 5.776 5.756 29.160", "Si 1.935 1.935 29.162", "Si 1.926 5.759 29.151", "Si 5.777 3.845 27.785", "Si 5.784 -0.003 27.814", "Si 1.926 0.000 27.809", "Si 1.936 3.844 27.785", "Si 3.857 3.844 26.424", "Si 3.856 -0.002 26.449", "Si 0.004 -0.002 26.443", "Si 0.007 3.846 26.431", "Si 3.855 1.915 25.073", "Si 3.856 5.777 25.077", "Si 0.004 1.919 25.075", "Si 0.006 5.775 25.076", "Si 5.779 1.919 23.712", "Si 5.780 5.775 23.715", "Si 1.929 1.919 23.714", "Si 1.931 5.775 23.715", "Si 5.779 3.847 22.354", "Si 5.780 7.696 22.349", "Si 1.929 7.696 22.349", "Si 1.930 3.847 22.355", "Si 3.854 3.848 20.991", "Si 3.854 7.697 20.988", "Si 0.005 7.697 20.987", "Si 0.005 3.848 20.992", "Si 3.854 1.923 19.628", "Si 3.853 5.772 19.627", "Si 0.004 1.924 19.628", "Si 0.004 5.771 19.627", "Si 5.778 1.924 18.266", "Si 5.778 5.772 18.265", "Si 1.929 1.924 18.266", "Si 1.928 5.772 18.265", "Si 5.777 3.848 16.903", "Si 5.778 7.698 16.904", "Si 1.928 7.698 16.904", "Si 1.928 3.848 16.902", "Si 3.852 3.848 15.541", "Si 3.852 7.698 15.542", "Si 0.003 7.698 15.542", "Si 0.003 3.848 15.541", "Si 3.852 1.924 14.179", "Si 3.852 5.774 14.179", "Si 0.002 1.924 14.179", "Si 0.002 5.774 14.179", "Si 5.776 1.924 12.817", "Si 5.776 5.774 12.818", "Si 1.927 1.924 12.817", "Si 1.927 5.774 12.818", "Si 5.776 3.849 11.456", "Si 5.776 7.699 11.456", "Si 1.926 7.699 11.456", "Si 1.926 3.849 11.456", "Si 3.851 3.850 10.096", "Si 3.851 7.700 10.096", "Si 0.001 7.700 10.096", "Si 0.001 3.850 10.096", "Si 3.850 1.925 8.737", "Si 3.850 5.775 8.737", "Si 0.000 1.925 8.737", "Si 0.000 5.775 8.737", "Si 5.775 1.925 7.376", "Si 5.775 5.775 7.376", "Si 1.925 1.925 7.376", "Si 1.925 5.775 7.376", "H 5.775 0.771 6.442", "H 5.775 3.079 6.442", "H 5.775 6.929 6.442", "H 5.775 4.621 6.442", "H 1.925 3.079 6.442", "H 1.925 0.771 6.442", "H 1.925 4.621 6.442", "H 1.925 6.929 6.442", "Si 1.104 3.956 45.161", "Si 5.437 2.076 50.558", "Si 6.949 4.697 50.034", "Si 6.222 6.040 40.933", "Si 1.499 1.544 43.096", "Si 0.910 3.081 47.997", "Si 0.963 5.194 39.269", "Si 4.508 4.922 43.004", "Si 0.397 2.263 38.797", "Si 6.569 1.355 41.277", "Si 6.025 1.676 47.496", "Si 2.608 6.678 44.416", "Si 4.145 6.074 49.707", "Si 3.273 1.504 38.749", "Si 3.888 6.224 38.986", "Si 2.687 3.305 50.398", "Si 4.498 6.831 46.813", "Si 5.661 4.124 45.660", "Si 3.815 2.653 41.415", "H 1.689 3.427 51.462", "H 5.934 0.977 51.385", "H 3.866 7.063 50.750", "H 0.195 5.395 50.906", "O 5.722 5.689 49.702", "O 1.625 0.128 43.864", "O 2.481 5.682 39.525", "O 0.136 1.596 42.238", "O 5.265 5.470 46.437", "O 1.641 3.625 46.662", "O 5.374 2.871 46.628", "O 0.906 3.600 39.515", "O 6.391 3.371 50.792", "O 7.638 1.846 47.580", "O 3.788 6.328 43.356", "O 2.764 1.634 42.089", "O 7.205 4.134 45.219", "O 4.743 4.030 44.333", "O 5.353 2.296 41.756", "O 5.926 5.166 42.261", "O 3.648 2.648 39.807", "O 7.554 0.131 36.440", "O 3.969 0.124 39.177", "O 1.499 2.758 44.158", "O 6.946 1.616 39.718", "O 3.839 1.956 37.300", "O 4.003 5.885 37.397", "O 3.795 6.695 48.260", "O 3.522 4.121 42.006", "O 7.727 5.859 40.409", "O 7.687 4.258 48.650", "O 0.450 5.501 37.793", "O 3.237 4.766 49.974", "O 5.153 5.613 39.777", "O 2.010 2.610 49.087", "O 5.632 0.281 46.810", "O 3.319 7.188 45.773", "O 7.560 2.587 37.292", "O 3.904 2.405 50.969", "O 6.019 7.558 41.388", "O 1.755 5.337 44.672", "O 5.423 1.689 48.990", "O 1.672 1.261 38.674"]}, "notes_on_the_results": {"warnings": ["The doped cell has a partly filled band. So its step includes the band bending in Si by any carriers that balance the dopant's charge, and isn't a change in the band offset."]}, "run_times": ["r²SCAN relaxation in our DFT code, 30 runs (158 atoms): 87 to 1,102 s each on 16 vCPUs (AMD EPYC).", "search of the dopant's sites with the learned potential PET-MAD (158 atoms): 491 s on 16 vCPUs (Intel Xeon).", "r²SCAN single point in our DFT code, 8 runs (158 to 632 atoms): 129 to 648 s each on 32 vCPUs (AMD EPYC).", "r²SCAN single point in our DFT code, 17 runs (158 atoms): 33 to 340 s each on 16 vCPUs (AMD EPYC).", "HSE06 single point in our DFT code, 4 runs (158 atoms): 69 to 267 s each on 16 vCPUs (AMD EPYC).", "HSE06 single point in our DFT code, 2 runs (158 atoms): 136 to 152 s each on 32 vCPUs (AMD EPYC).", "r²SCAN relaxation in our DFT code, 3 runs (632 atoms): 343 to 547 s each on 60 vCPUs (Intel Xeon).", "r²SCAN band edges of a bulk crystal in our DFT code, 2 runs (2 atoms): 4 to 5 s each on 16 vCPUs (AMD EPYC).", "HSE06 band edges of a bulk crystal in our DFT code (2 atoms): 6 s on 16 vCPUs (AMD EPYC)."]}